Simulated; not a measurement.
{"formula": "LiCdPS4", "space_group": "I-4", "property": "band gap", "method": {"name": "HSE06, without phonons or spin–orbit coupling, but for the values that name the coupling", "program": "dft", "known_error": "In our tests on 150 semiconductors to which it gave 1 to 4 eV, HSE06 missed the measured gap by 0.3 eV on average, and was up to about 1 eV too narrow in ionic ones."}, "notes": ["Coordinates of k are in the reciprocal axes of the conventional cell."], "structure": {"cell": {"a": 6.003, "c": 9.154}, "sites": [["Li", "2a", 0, 0, 0], ["Cd", "2b", 0, 0, 0.5], ["P", "2c", 0, 0.5, 0.25], ["S", "8g", 0.2, 0.2839, 0.1367]], "relaxed_in": "r²SCAN", "starting_structure": "a calculated one, made by putting other elements into a structure from the Materials Project or the Crystallography Open Database and relaxing it with the learned potential PET-OMat"}, "values": {"band_gap_eV": 3.98, "gap_type": "indirect", "valence_top_at": "zone-boundary point k = (0.5, 0.5, 0)", "conduction_bottom_at": "zone-boundary point k = (0, 0, 1)", "least_direct_gap_eV": 4.33, "least_direct_gap_at": "zone-boundary point k = (0.5, 0.5, 0)", "band_gap_with_spin_orbit_eV": 3.98}, "ground_state": {"method": "r²SCAN", "program": "dft", "energy_above_hull_meV_per_atom": 0, "band_gap_eV": 3.21, "magnetic_order": "none"}, "notes_on_the_results": {"notes": ["Spin–orbit coupling doesn't change the gap in r²SCAN on this structure, and so is taken not to change HSE06's."]}, "run_times": {"this_property": ["HSE06 single point with band energies (7 atoms, 3×3×3 k-mesh, bands at 5 k-points): 4 s on 16 vCPUs (Intel Xeon 6975P-C).", "r²SCAN+SOC single point with band energies (7 atoms, 4×4×4 k-mesh, with a search for the band edges over many further k-points): 18 s on 16 vCPUs (Intel Xeon).", "Together these used 5.9 vCPU-minutes.", "Of these, the runs added for a study of the band edges with spin–orbit coupling (methods run: r²SCAN+SOC) used 4.8 vCPU-minutes.", "A calculation may also rest on runs that weren't added for it."]}}